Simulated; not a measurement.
{"fragment": "W((CH3)3CN)2", "formula": "WC8H18N2", "face": "W(110)", "about": "Part of a network of reactions for the thermal atomic layer deposition of W on itself. The slab was cut from the crystal at rev-vdW-DF2's lattice (a = 3.172 Å), and is 6.7 Å thick, with its lowest 50% of atoms held. In rev-vdW-DF2's tests of this slab with Cl, CO and an adatom, a finer k-mesh than the energies' moved an energy of adsorption by up to 0.04 eV (2.1%), a wider cell (where the site was the same) by 0.010 eV (0.5%), and more held layers by 0.02 eV (0.8%), where the percentages are of those energies' mean size.", "method": "Plane-wave PAW DFT. rev-vdW-DF2 made the structures and vibrations, from starts that learned potentials proposed, and r²SCAN+rVV10, optB88-vdW and RPBE are single points on those structures. optB88-vdW is close kin to rev-vdW-DF2, so their agreement shows little, and RPBE has no dispersion, so it binds large fragments too weakly. A star marks what is adsorbed. Each fragment is alone in its cell on a clean face, where a film that grows is crowded and rough. Energies are electronic, with no zero-point energy unless they say so. The slab is W100, with its lowest 50 atoms held, in a cell of 1.78 nm² by 25 Å, with a dipole correction. Its k-mesh is 2×2 shifted for structures and 3×3 shifted for energies, which are extrapolated from a Gaussian smearing of 0.2 eV. Each energy had a search for lower electronic states. rev-vdW-DF2's also tested for a magnet, and the other methods have spin only where it found one. Free molecules and solids were relaxed in rev-vdW-DF2 too, in cells and meshes of their own, and each method has one cutoff for them and the slab. Atoms count as bonded within 1.22 times the sum of their covalent radii plus 0.1 Å, and hollows of different stacking aren't told apart. Wavenumbers are with the slab held still, so by the reduced mass the stretch of a bond to one of its atoms is too low, by up to about half where that atom is much the lighter.", "search": "The learned potential PET-MAD relaxed 112 starts, which were made by docking it at random sites. It then tried 96 changes to the lowest. Another learned potential relaxed 144 more starts. DFT relaxed 4 of the proposed structures.", "known_errors": ["Against 9 binding energies of H, O and small molecules on Ru, Rh and Ir, derived from measurements, the mean absolute error was 0.33 eV (29% of the mean size) in rev-vdW-DF2, 0.49 (43%) in r²SCAN+rVV10, 0.33 (29%) in optB88-vdW and 0.29 (25%) in RPBE. In rev-vdW-DF2, all of them were too strong. RPBE's error is mostly that of NH₃ and two alkanes, which it binds too weakly or not at all. In rev-vdW-DF2, 7 differences between them of over 0.2 eV (0.61 on average) were 25% off, and 100% had the right sign. So rev-vdW-DF2 missed our pass mark (0.2 eV and 25%, with differences under 50% off and 85% right in sign). Trends between faces are barely tested. No measured case had a halogen, a precursor or a large ligand, or was on Mo or a compound.", "In all 26 whole reactions that were checked against tabulated enthalpies (of metal halides, carbonyls and RuO₄), all four methods put the way from the gaseous precursor to the film too far uphill, by a mean 1.6 to 1.9 eV a molecule (47% to 57% of the mean size). Their spread doesn't show this error, and how it's shared among the steps is unknown.", "A random 75 early fragments were searched again, about three times as hard and from another seed. In rev-vdW-DF2 that found a state over 0.1 eV lower (3% of a mean formation energy) in 6 of them, by at most 0.8 eV. The larger ones among them had had about 50 to 65 starts on PET-MAD, where later ones have 112."], "formation_energy_eV": {"reaction": "W(solid) + 8 CH4(g) + 2 NH3(g) → W((CH3)3CN)2* + 10 H2(g)", "rev-vdW-DF2": 3.14, "r²SCAN+rVV10": 3.75, "optB88-vdW": 2.84, "RPBE": 6.5, "range": "3.66 eV, 90% of their mean size (0.91 eV without RPBE)", "signs": "agree"}, "in_rev-vdW-DF2": {"bonded": "W to 4 W; N to 1 W (×2)", "bonds_to_the_slab_Å": {"W1–W(s)": [2.58, 2.58, 2.81, 2.81], "N15–W(s)": [1.99], "N29–W(s)": [2.0]}, "own_bonds_Å": {"C2–C6": 1.54, "C6–C7": 1.53, "C6–C11": 1.53, "W1–N15": 2.0, "C6–N15": 1.47, "C16–C20": 1.53, "C20–C21": 1.54, "C20–C25": 1.53, "W1–N29": 2.0, "C20–N29": 1.47}, "bader_charge_e": -0.97, "bader_charges_e": {"W1": 0.74, "C2": 0.01, "C6": 0.37, "C7": 0.02, "C11": 0.02, "N15": -1.21, "C16": 0.02, "C20": 0.37, "C21": 0.01, "C25": 0.02, "N29": -1.21}, "work_function_eV": {"clean": 5.04, "with_it": 4.09}, "d_band_centre_of_the_bonded_atoms_when_clean_eV": 0.01, "largest_move_of_a_slab_atom_Å": 0.29, "wavenumbers_cm-1": "37 56 58 59 66 96 102 119 175 179 189 205 235 238 247 249 255 290 293 295 305 349 355 374 380 481 489 499 509 544 562 774 781 887 888 895 898 918 921 966 988 992 995 1007 1010 1150 1156 1191 1193 1194 1195 1321 1321 1327 1329 1355 1359 1399 1400 1408 1409 1409 1412 1429 1429 1437 1441 1445 1451 2848 2852 2864 2866 2917 2923 2964 2964 2968 2968 2982 2990 3001 3003 3010 3010 3013 3013", "poses_and_their_eV_above_it_on_the_structures_mesh": [["W to 4 W; N to 1 W (×2)", 0.0], ["W to 4 W; N to 3 W (×2)", 0.06]], "structure_Å": "W1 0.00 0.00 1.98; C2 -1.57 1.02 4.70; H3 -0.53 1.38 4.72; H4 -2.05 1.34 5.64; H5 -1.58 -0.08 4.67; C6 -2.31 1.59 3.48; C7 -3.76 1.09 3.47; H8 -4.28 1.38 4.40; H9 -3.80 -0.01 3.37; H10 -4.32 1.54 2.63; C11 -2.29 3.13 3.54; H12 -2.86 3.55 2.68; H13 -1.26 3.51 3.49; H14 -2.76 3.49 4.46; N15 -1.62 1.13 2.26; C16 2.28 -3.18 3.48; H17 2.89 -3.56 2.63; H18 1.26 -3.58 3.38; H19 2.74 -3.56 4.40; C20 2.28 -1.64 3.48; C21 1.49 -1.13 4.70; H22 0.46 -1.51 4.67; H23 1.48 -0.03 4.71; H24 1.95 -1.48 5.64; C25 3.71 -1.11 3.53; H26 4.30 -1.51 2.68; H27 3.73 -0.01 3.48; H28 4.21 -1.44 4.46; N29 1.61 -1.15 2.26; W(s) -0.94 -1.33 -0.02; W(s) -1.83 1.30 0.29; W(s) 1.83 -1.29 0.29; W(s) 0.94 1.34 -0.02"}, "run_times": ["a search for a fragment's poses with the learned potential PET-MAD (129 atoms): 1,161 s on 16 vCPUs (AMD EPYC).", "relaxations with a learned potential, and not DFT (129 atoms): 40 s on one shared H100.", "rev-vdW-DF2 relaxation of a slab, 5 runs (100 to 129 atoms): 89 to 1,266 s each on 16 vCPUs (AMD EPYC, Intel Xeon).", "rev-vdW-DF2 single point on a slab, with a search for lower electronic states, 4 runs (100 to 129 atoms): 66 to 1,211 s each on 16 vCPUs (AMD EPYC, Intel Xeon).", "r²SCAN+rVV10 single point on a slab, with a search for lower electronic states, 2 runs (100 to 129 atoms): 385 to 444 s each on 16 vCPUs (AMD EPYC).", "optB88-vdW single point on a slab, with a search for lower electronic states, 2 runs (100 to 129 atoms): 130 to 472 s each on 16 vCPUs (AMD EPYC, Intel Xeon).", "RPBE single point on a slab, with a search for lower electronic states, 2 runs (100 to 129 atoms): 159 to 201 s each on 16 vCPUs (AMD EPYC, Intel Xeon).", "rev-vdW-DF2 force constants of an adsorbate by finite differences in the DFT code, 5 runs (129 atoms): 1,132 to 6,446 s each on 16 vCPUs (AMD EPYC, Intel Xeon)."]}